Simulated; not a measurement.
{"material": "amorphous Si₇₃Al₂₇ oxynitride with 36% N", "family": "silicate glasses and oxynitrides", "design": {"base": "Si", "second": "Al", "second_percent": 27, "third": null, "third_percent": 0, "fourth": null, "fourth_percent": 0, "nitrogen": 36}, "nominal_atomic_percent": {"Al": 10.46, "N": 22.05, "O": 39.2, "Si": 28.29}, "method": "One cell of this glass, which learned potentials quenched from the melt and DFT then relaxed. One cell's values scatter about the glass's. Springs kept the hot anions from pairing. So fast a quench leaves more disorder than a real glass has, and the composition may really crystallise or unmix. VASP then calculated the cells in r²SCAN+rVV10 at one k-point, without spin. A cell counts as relaxed if no force is over 0.15 eV/Å. A learned potential proposes how the ions follow a strain or a field, and directions in which it slides are pinned. That can leave one cell's modulus a fifth too high. The moduli are Voigt's averages, an upper bound. Neighbours are counted within 1.32 times the cation's usual distance to its three nearest anions, and their means are over the cations. The mean bond length averages each kind of bond's median. The formation energy is from the elements' crystals and molecules, whose runs had their own cutoff and k-meshes, with no correction. The electrons' responses are plain r²SCAN's. The spectrum is of independent electrons on a finer mesh, with the empty bands raised by HSE06's shift. Tauc's line is fitted where α is 30,000 to 200,000 per cm, and no gap is given where it ends well below the cells' lowest transitions. The index is at 633 nm, from ε∞ in a finite field, with that spectrum's dispersion.", "check_against_measurements": {"summary": "Against measurements on dense films and bulk glasses of oxides and oxynitrides, this method's mean error, and its root-mean-square error in a change, were: density 1% low and 5% (45 cases); Young's modulus 18% low and 21% (29 cases); index 1% high and 3% (34 cases); dielectric constant κ 3% low and 37% (76 cases); Tauc gap 13% low and 23% (31 cases, and 1 with no value). Over amorphous materials of all sorts, they were 1% high and 2% for 50 bond lengths, and 1% high and 13% for 53 coordination numbers. No formation energy or thermal conductivity was compared.", "properties": {"density": {"bar": "met", "least_change_taken_as_resolved": "12%"}, "Young's modulus": {"bar": "missed, with an error in a change of 21% (23% among films), against a bar of 11% and 64% for predicting no change", "least_change_taken_as_resolved": "26%"}, "refractive index": {"bar": "missed, with an error in a change of 4.1% among films, against a bar of 3.5% and 19% for predicting no change", "least_change_taken_as_resolved": "7%"}, "dielectric constant κ": {"bar": "missed, with an error in a change of 37% (45% among films), against a bar of 15% and 90% for predicting no change", "least_change_taken_as_resolved": "45%"}, "Tauc gap": {"bar": "missed, with an error in a change of 23%, against a bar of 9% and 39% for predicting no change", "least_change_taken_as_resolved": "26%"}, "mean bond length": {"bar": "missed, with an error in a change of 2.7% among films, against a bar of 2% and 22% for predicting no change", "least_change_taken_as_resolved": "4%"}, "mean coordination number": {"bar": "missed, with an error in a change of 13% (15% among films), against a bar of 10% and 69% for predicting no change", "least_change_taken_as_resolved": "17%"}}}, "atoms_in_the_cell": {"Al": 11, "N": 23, "O": 40, "Si": 29}, "density_g_per_cm3": 2.701, "youngs_modulus_gpa": 122.174, "mean_coordination": 3.95, "mean_bond_length_angstrom": 1.713, "formation_energy_ev_per_atom": -2.202, "static_dielectric_constant": 6.336, "refractive_index": 1.726, "tauc_gap_ev": 5.153, "bulk_modulus_gpa": 80.311, "shear_modulus_gpa": 49.009, "electronic_dielectric_constant": 2.919, "hse06_gap_between_levels_at_gamma_ev": 3.169, "failures": [], "structure_from_the_learned_potential": {"cubic_cell_side_angstrom": 10.862, "positions_angstrom": {"Al": [[5.472, 2.127, 1.632], [4.309, 4.889, 2.976], [2.451, 8.155, 6.856], [4.039, 0.332, 6.451], [0.35, 5.688, 2.689], [1.221, 10.464, 8.266], [1.809, 10.834, 0.999], [0.311, 3.126, 4.359], [6.58, 3.454, 9.872], [5.017, 8.524, 5.272], [2.143, 3.398, 1.727]], "N": [[3.99, 9.191, 6.686], [5.852, 0.647, 6.182], [5.717, 5.818, 2.278], [3.348, 1.313, 4.938], [9.655, 5.994, 3.833], [1.566, 8.661, 8.262], [5.865, 7.908, 8.357], [9.649, 8.939, 3.72], [5.693, 1.633, 3.435], [3.852, 3.101, 2.363], [4.574, 4.072, 4.609], [0.877, 7.542, 3.611], [9.542, 8.008, 0.538], [9.574, 3.565, 5.118], [3.987, 8.585, 9.725], [6.531, 3.451, 0.814], [7.962, 6.504, 7.111], [0.948, 3.974, 2.975], [0.323, 10.063, 1.701], [6.465, 1.91, 8.836], [8.862, 4.018, 7.842], [2.394, 6.588, 5.899], [2.398, 4.213, 0.003]], "O": [[5.099, 9.932, 4.054], [6.654, 4.334, 6.346], [7.626, 4.122, 3.234], [9.134, 5.58, 9.969], [8.153, 1.763, 6.553], [4.638, 0.002, 8.55], [1.684, 3.949, 6.788], [2.881, 5.922, 3.123], [2.326, 5.79, 8.53], [6.668, 8.67, 5.868], [8.476, 10.25, 1.7], [3.073, 10.351, 2.153], [7.763, 10.591, 8.114], [2.01, 7.139, 10.639], [9.519, 10.447, 10.239], [10.528, 6.173, 7.898], [6.575, 4.91, 8.947], [4.076, 2.378, 9.718], [2.099, 0.251, 6.775], [3.516, 8.246, 4.127], [4.145, 4.761, 7.142], [1.842, 10.133, 10.2], [10.691, 2.271, 7.108], [10.167, 7.752, 6.003], [0.306, 3.958, 9.103], [7.574, 10.591, 4.105], [6.327, 7.509, 0.178], [4.728, 8.343, 1.894], [7.133, 8.215, 2.788], [1.397, 10.016, 4.396], [9.199, 8.496, 8.388], [10.761, 5.682, 1.069], [1.796, 2.018, 8.86], [4.355, 5.979, 10.162], [0.598, 1.51, 4.688], [2.0, 1.773, 0.662], [8.129, 5.786, 1.333], [5.337, 0.835, 0.376], [10.447, 10.758, 7.92], [5.442, 6.587, 5.855]], "Si": [[2.618, 5.284, 7.029], [5.185, 1.162, 9.67], [0.936, 3.043, 7.934], [5.186, 4.875, 5.909], [4.043, 9.359, 2.893], [6.18, 0.423, 4.487], [10.132, 7.483, 4.422], [2.565, 2.653, 10.208], [4.683, 9.183, 8.293], [8.158, 9.484, 3.074], [9.208, 10.097, 8.687], [7.475, 4.94, 7.623], [2.281, 8.527, 9.788], [2.729, 5.726, 10.127], [2.402, 6.983, 4.218], [9.955, 4.949, 8.784], [9.425, 6.405, 0.518], [6.089, 7.417, 1.802], [8.823, 4.621, 4.116], [9.267, 2.878, 6.64], [7.012, 1.02, 7.428], [6.99, 4.76, 1.796], [9.486, 7.296, 7.391], [0.395, 9.342, 3.227], [6.595, 7.454, 6.89], [9.683, 9.6, 0.773], [5.202, 7.346, 9.895], [4.278, 2.464, 3.98], [1.811, 0.598, 5.117]]}}, "structure_relaxed_by_dft": {"cubic_cell_side_angstrom": 10.843, "positions_angstrom": {"Al": [[5.46, 2.122, 1.628], [4.301, 4.873, 2.951], [2.407, 8.168, 6.819], [4.014, 0.332, 6.444], [0.308, 5.667, 2.71], [1.211, 10.481, 8.277], [1.797, 10.818, 1.01], [0.216, 3.033, 4.26], [6.558, 3.468, 9.837], [5.021, 8.492, 5.26], [2.123, 3.404, 1.721]], "N": [[3.982, 9.174, 6.667], [5.825, 0.661, 6.178], [5.699, 5.823, 2.269], [3.325, 1.311, 4.917], [9.595, 5.982, 3.874], [1.547, 8.674, 8.246], [5.868, 7.892, 8.33], [9.627, 8.914, 3.725], [5.673, 1.624, 3.426], [3.842, 3.091, 2.349], [4.569, 4.068, 4.592], [0.868, 7.499, 3.612], [9.487, 8.017, 0.508], [9.515, 3.521, 5.086], [3.976, 8.556, 9.688], [6.512, 3.45, 0.8], [7.995, 6.498, 7.073], [0.906, 3.953, 2.957], [0.313, 10.045, 1.716], [6.44, 1.919, 8.823], [8.873, 3.998, 7.821], [2.411, 6.571, 5.89], [2.385, 4.202, 10.838]], "O": [[5.086, 9.918, 4.06], [6.693, 4.338, 6.282], [7.568, 4.125, 3.227], [9.123, 5.554, 9.959], [8.15, 1.731, 6.566], [4.626, 10.841, 8.536], [1.765, 3.917, 6.807], [2.881, 5.899, 3.097], [2.358, 5.798, 8.521], [6.674, 8.676, 5.855], [8.458, 10.254, 1.716], [3.049, 10.349, 2.175], [7.719, 10.561, 8.133], [2.015, 7.137, 10.64], [9.494, 10.467, 10.236], [10.54, 6.158, 7.908], [6.571, 4.911, 8.891], [4.055, 2.359, 9.713], [2.09, 0.26, 6.763], [3.519, 8.212, 4.109], [4.2, 4.78, 7.134], [1.848, 10.127, 10.2], [10.71, 2.266, 7.046], [10.204, 7.759, 6.015], [0.323, 3.925, 9.079], [7.564, 10.58, 4.119], [6.328, 7.519, 0.175], [4.723, 8.36, 1.876], [7.114, 8.211, 2.798], [1.404, 9.944, 4.423], [9.192, 8.493, 8.382], [10.742, 5.705, 1.078], [1.781, 1.966, 8.852], [4.368, 5.961, 10.167], [0.557, 1.434, 4.616], [1.971, 1.769, 0.673], [8.111, 5.79, 1.332], [5.327, 0.818, 0.384], [10.414, 10.771, 7.916], [5.478, 6.584, 5.805]], "Si": [[2.658, 5.278, 7.028], [5.175, 1.153, 9.659], [0.961, 3.017, 7.906], [5.209, 4.877, 5.872], [4.031, 9.351, 2.895], [6.167, 0.43, 4.488], [10.109, 7.465, 4.437], [2.543, 2.638, 10.195], [4.676, 9.16, 8.268], [8.144, 9.473, 3.085], [9.183, 10.094, 8.685], [7.499, 4.933, 7.582], [2.269, 8.518, 9.763], [2.734, 5.721, 10.124], [2.402, 6.944, 4.205], [9.956, 4.925, 8.779], [9.402, 6.415, 0.513], [6.076, 7.418, 1.796], [8.732, 4.625, 4.159], [9.263, 2.849, 6.62], [6.986, 1.013, 7.429], [6.966, 4.765, 1.779], [9.51, 7.293, 7.397], [0.391, 9.311, 3.231], [6.63, 7.456, 6.877], [9.657, 9.595, 0.778], [5.207, 7.332, 9.868], [4.26, 2.461, 3.97], [1.799, 0.581, 5.101]]}}, "run_times": ["melt and quench on the learned potential PET-MAD-S 1.6 (with VASP's single points, to correct its pressure), 6 runs (98 to 103 atoms): 5,505 to 7,292 s each on 4 vCPUs (AMD EPYC).", "r²SCAN+rVV10 relaxation in VASP, 6 runs (98 to 103 atoms): 169 to 519 s each on 16 vCPUs (AMD EPYC).", "r²SCAN response to a field in VASP, 4 runs (101 to 103 atoms): 722 to 922 s each on 16 vCPUs (AMD EPYC, Intel Xeon).", "r²SCAN+rVV10 force constants in VASP, 4 runs (101 to 103 atoms): 559 to 689 s each on 16 vCPUs (AMD EPYC).", "r²SCAN+rVV10 elastic constants in VASP, 6 runs (98 to 103 atoms): 494 to 912 s each on 16 vCPUs (AMD EPYC, Intel Xeon).", "HSE06 levels in VASP, 4 runs (101 to 103 atoms): 114 to 225 s each on 16 vCPUs (AMD EPYC).", "r²SCAN optical spectrum in VASP, 4 runs (101 to 103 atoms): 505 to 747 s each on 16 vCPUs (AMD EPYC)."]}